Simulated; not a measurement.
{"formula": "Y2Zn2InAl", "space_group": "Cm", "property": "plasma frequency and Fermi velocity", "method": {"name": "r²SCAN", "program": "The DFT code and BoltzTraP2 26.3.1", "known_error": "In our tests on 28 metals, its plasma frequencies missed the measured ones by 13% in the median and were mostly too high, most of all in the magnets Fe and FeSn, at 1.7 and 2.6 times the measured."}, "notes": ["BoltzTraP2 interpolated the bands from 440 irreducible k-points. The sums over the Fermi surface are at 300 K, without spin–orbit coupling. The plasma frequency is Drude's, unscreened. All electrons are taken to have one mean free path λ, which isn't calculated. Correlations that make electrons heavier are left out.", "These are the figures of the magnetic order that is given, and can change much with that order."], "caution": "The crystal's structure or ground state is in some doubt; see the notes after the results.", "structure": {"cell": {"a": 10.656, "b": 4.533, "c": 7.224, "beta": 132.02}, "sites": [["Y", "2a", 0, 0, 0], ["Y", "2a", 0.0109, 0, 0.5123], ["Zn", "2a", 0.3282, 0, 0.0512], ["Zn", "2a", 0.3484, 0, 0.6313], ["In", "2a", 0.6721, 0, 0.4023], ["Al", "2a", 0.6758, 0, 0.9456]], "relaxed_in": "r²SCAN", "starting_structure": "a calculated one from the Open Quantum Materials Database"}, "values": {"plasma_frequency_eV": 3.51, "rms_fermi_velocity_1e5_m_per_s": 4.7, "resistivity_times_mean_free_path_1e-16_ohm_m2": 21.1, "lowest_plasma_frequency_eV": 2.98, "highest_plasma_frequency_eV": 3.92, "resistivity_times_mean_free_path_along_best_axis_1e-16_ohm_m2": 17.9, "resistivity_times_mean_free_path_along_worst_axis_1e-16_ohm_m2": 26.7, "spin_polarisation_of_current_percent": 10}, "ground_state": {"method": "r²SCAN", "program": "dft", "energy_above_hull_meV_per_atom": 30, "magnetic_order": "ferromagnetic", "kind_of_order_is_decided_in_this_method": false}, "notes_on_the_results": {"notes": ["The plasma frequency is 3.92 eV normal to the bc plane, 3.56 along b and 2.98 along c, with a root mean square of 3.51.", "The resistivity times λ is 17.9 × 10⁻¹⁶ Ω m² normal to the bc plane, 20.6 along b and 26.7 along c, with a harmonic mean of 21.1.", "The mean plasma frequency is 2.60 eV for the majority spin and 2.35 eV for the minority spin, which add in squares. In these sums the two spins have 0.29 and 0.17 states per eV and atom, with root-mean-square velocities of 4.39 and 5.20 × 10⁵ m/s. With one relaxation time, the current's spin polarisation is 10%, in favour of the majority spin.", "The remaining notes are on the crystal's structure and ground state.", "DFT often gives a metal weak moments that the real one lacks, so this one's may not be real."]}, "run_times": {"this_property": ["r²SCAN single point with band energies, 3 runs (6 atoms, 756 k-points, spin-polarised): from 28 s (bands at 163 k-points) to 39 s (bands at 440 k-points) on 16 vCPUs (AMD EPYC), summing to 1.7 min.", "BoltzTraP2, band interpolation and Boltzmann transport, 2 runs (6 atoms, 9 bands): 8 s (163 irreducible k-points) and 10 s (440 irreducible k-points) on 4 vCPUs (AMD EPYC).", "Together these used 29 vCPU-minutes."]}}